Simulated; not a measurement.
{"material": "Ba(110) on Ta₂C(01−12) (anti-CdI₂ structure)", "family": "metal films on conducting carbides and nitrides", "design": {"metal": "Ba(110)", "substrate": "Ta2C(01-12)"}, "interface": "Ba(110) on Ta₂C(01−12) (anti-CdI₂ structure)", "metal_structure": "bcc", "model": "A clean film on a clean face, at 0 K. It is strained to a common cell with at least six of its atoms to a layer, and never to a smaller one or a multiple of that, even where the two lattices match, so it usually meets the face at many different sites. The work of adhesion is the work to part them, or twice the metal's surface energy if that is less. The contact angle follows from it by the Young–Dupré equation.", "method": "r²SCAN+rVV10 with PAW at 450 eV, in the DFT code. The learned potential PET-MAD searched for the face's reconstruction and the film's placing, and DFT relaxed the lowest that it found, with the ceramic's lower half held and the film's outer layers rigid. There is no dipole correction. Each material's crystal and surface energy, and an insulator's band edges, were calculated once beforehand, and aren't among this design's timed runs.", "check_against_measurements": {"summary": "The work of adhesion was compared with published wetting, mostly read at second hand (Samsonov 1980, Xiao 1996, Nicholas 1998, Frage 2002, and others). Nearly all is of liquid drops, whose works were divided by 0.78, the median ratio of the liquids' measured tensions to the calculated surface energies. Only six pairs on these crystals were scored, too few for a verdict. Changes between Ag, Cu, Co and Ni on TiN were 0.89 J/m² off, against 1.68 for predicting none. The one change of substrate was 2.7 J/m² off, against a single doubtful angle for Co on ZrN, so the least change is supported only for a change of metal. On TiN and TiC, Ag, Cu, Co and Sn came out 0.5 to 1.2 J/m² too high. Pairs that reacted in the laboratory or were disputed were left out, though some are allowed here, such as Co on TiC. The angle was not scored, and the height is unchecked. Those six are all on the rock salt structure. Two that were found later, Cu on Mo₂C and Ag on Ti₂SnC, were missed by 0.1 and 0.2 J/m². The second was calculated to wet fully, so its value is just twice silver's surface energy. The other structures are unchecked, as are films of Sb, Bi and compounds.", "properties": {"work of adhesion": {"bar": "missed, with an error in a change of 1.30 J/m² where at most 0.45 was allowed, on 4 independent changes where 8 were needed", "least_change_taken_as_resolved": "1.5 J/m²"}}}, "known_limit": "The work to part is the strained film's, while the metal's surface energy is the unstrained one. The contact angle, the cap on the work of adhesion and any interface energy therefore mix the two, and may be biased where the strain changes the film's area by over 5%, as it does in this cell. The size of that bias wasn't calculated.", "work_of_adhesion_J_per_m2": 0.8, "work_to_part_J_per_m2": 1.64, "work_to_part_before_sides_relax_J_per_m2": 1.74, "work_to_part_by_PET_MAD_J_per_m2": 1.51, "given_back_as_sides_relax_J_per_m2": {"film": 0.07, "ceramic": 0.02}, "contact_angle_degrees": 0, "metal_surface_energy_J_per_m2": 0.4, "ceramic_surface_energy_mean_of_both_faces_J_per_m2": 3.46, "first_layer_above_highest_ceramic_atom_angstrom": 2.38, "first_layer_to_nearest_ceramic_atom": {"Ba–Ta": {"least_angstrom": 3.14, "mean_angstrom": 3.3, "film_atoms": 6, "film_atoms_near_the_least": 6, "near_means_within_angstrom": 0.35}, "Ba–C": {"least_angstrom": 2.88, "mean_angstrom": 3.58, "film_atoms": 6, "film_atoms_near_the_least": 3, "near_means_within_angstrom": 0.35}}, "in_the_top_angstrom_of_a_cell_of_the_bare_face": "2 Ta and 1 C", "area_angstrom2": 113.2, "film_principal_strains": [0.0324, 0.0298], "angle_as_laid_between_film_shortest_in_plane_bond_and_face_shortest_repeat_degrees": 54.7, "k_mesh": [4, 2, 1], "crystals": ["Ta₂C is indexed in P-3m1, with a = 3.103 Å, c = 4.933 Å, as DFT relaxed it. It started from the Crystallography Open Database's entry 8101059, which PET-MAD relaxed first."], "structure_relaxed_by_PET_MAD": {"cell_angstrom": [[0.0, 7.295, 0.0], [-15.514, 0.0, 0.0], [0.0, 0.0, 31.978]], "elements": ["Ta", "Ta", "Ta", "Ta", "Ta", "C", "C", "C", "C", "C", "Ta", "Ta", "Ta", "Ta", "Ta", "Ta", "Ta", "Ta", "Ta", "Ta", "C", "C", "C", "C", "C", "Ta", "Ta", "Ta", "Ta", "Ta", "Ta", "Ta", "Ta", "Ta", "Ta", "C", "C", "C", "C", "C", "Ta", "Ta", "Ta", "Ta", "Ta", "Ta", "Ta", "Ta", "Ta", "Ta", "C", "C", "C", "C", "C", "Ta", "Ta", "Ta", "Ta", "Ta", "Ta", "Ta", "Ta", "Ta", "Ta", "C", "C", "C", "C", "C", "Ta", "Ta", "Ta", "Ta", "Ta", "Ba", "Ba", "Ba", "Ba", "Ba", "Ba", "Ba", "Ba", "Ba", "Ba", "Ba", "Ba", "Ba", "Ba", "Ba", "Ba", "Ba", "Ba", "Ba", "Ba", "Ba", "Ba", "Ba", "Ba"], "positions_angstrom": [[-10.859, 5.422, 5.5], [-7.756, 5.422, 5.5], [-4.653, 5.422, 5.5], [-1.55, 5.422, 5.5], [-13.961, 5.422, 5.5], [-12.41, 3.929, 5.597], [-9.307, 3.929, 5.597], [-6.204, 3.929, 5.597], [-3.102, 3.929, 5.597], [-15.513, 3.929, 5.597], [-10.858, 2.494, 6.101], [-7.756, 2.494, 6.101], [-4.653, 2.494, 6.101], [-1.55, 2.494, 6.101], [-13.961, 2.494, 6.101], [-12.411, 0.162, 7.158], [-9.308, 0.162, 7.158], [-6.205, 0.162, 7.158], [-3.102, 0.162, 7.158], [-15.513, 0.162, 7.158], [-10.859, 5.945, 7.527], [-7.756, 5.945, 7.527], [-4.653, 5.945, 7.527], [-1.551, 5.945, 7.527], [-13.962, 5.945, 7.527], [-12.41, 4.449, 7.847], [-9.308, 4.449, 7.847], [-6.205, 4.449, 7.847], [-3.102, 4.449, 7.847], [-15.513, 4.449, 7.847], [-10.86, 2.131, 8.99], [-7.757, 2.131, 8.99], [-4.654, 2.131, 8.99], [-1.551, 2.131, 8.99], [-13.963, 2.131, 8.99], [-12.411, 0.624, 9.308], [-9.308, 0.624, 9.308], [-6.206, 0.624, 9.308], [-3.103, 0.624, 9.308], [0.0, 0.624, 9.308], [-10.862, 6.431, 9.651], [-7.756, 6.43, 9.654], [-4.654, 6.428, 9.648], [-1.551, 6.432, 9.649], [-13.96, 6.43, 9.652], [-12.413, 4.085, 10.795], [-9.305, 4.077, 10.768], [-6.204, 4.085, 10.785], [-3.104, 4.084, 10.768], [-15.517, 4.084, 10.768], [-10.861, 2.603, 11.124], [-7.751, 2.602, 11.112], [-4.653, 2.605, 11.121], [-1.553, 2.604, 11.097], [-13.964, 2.605, 11.124], [-12.42, 1.102, 11.504], [-9.31, 1.097, 11.485], [-6.193, 1.1, 11.487], [-3.115, 1.1, 11.483], [-15.507, 1.101, 11.481], [-10.853, 6.06, 12.523], [-7.749, 6.074, 12.54], [-4.646, 6.045, 12.526], [-1.556, 6.086, 12.521], [-13.972, 6.057, 12.534], [-12.406, 4.685, 13.013], [-9.294, 4.671, 12.982], [-6.219, 4.671, 12.997], [-3.075, 4.672, 12.983], [-15.547, 4.677, 12.981], [-10.842, 3.182, 13.138], [-7.762, 3.142, 13.128], [-4.637, 3.223, 13.141], [-1.552, 3.125, 13.108], [-13.99, 3.222, 13.142], [-6.886, 4.75, 15.862], [-9.542, 8.134, 15.32], [-12.177, 4.753, 15.912], [-14.702, 8.218, 15.276], [-17.229, 4.851, 15.744], [-4.445, 8.159, 15.213], [-4.327, 5.134, 19.459], [-6.932, 8.694, 19.331], [-9.527, 5.104, 19.523], [-12.137, 8.694, 19.353], [-14.752, 5.133, 19.511], [-17.308, 8.72, 19.254], [-6.952, 5.039, 22.936], [-9.538, 8.687, 22.936], [-12.124, 5.039, 22.936], [-14.709, 8.687, 22.936], [-17.295, 5.039, 22.936], [-4.366, 8.687, 22.936], [-4.366, 5.039, 26.478], [-6.952, 8.687, 26.478], [-9.538, 5.039, 26.478], [-12.124, 8.687, 26.478], [-14.709, 5.039, 26.478], [-17.295, 8.687, 26.478]]}, "structure_relaxed_by_DFT": {"cell_angstrom": [[0.0, 7.295, 0.0], [-15.514, 0.0, 0.0], [0.0, 0.0, 31.978]], "elements": ["Ta", "Ta", "Ta", "Ta", "Ta", "C", "C", "C", "C", "C", "Ta", "Ta", "Ta", "Ta", "Ta", "Ta", "Ta", "Ta", "Ta", "Ta", "C", "C", "C", "C", "C", "Ta", "Ta", "Ta", "Ta", "Ta", "Ta", "Ta", "Ta", "Ta", "Ta", "C", "C", "C", "C", "C", "Ta", "Ta", "Ta", "Ta", "Ta", "Ta", "Ta", "Ta", "Ta", "Ta", "C", "C", "C", "C", "C", "Ta", "Ta", "Ta", "Ta", "Ta", "Ta", "Ta", "Ta", "Ta", "Ta", "C", "C", "C", "C", "C", "Ta", "Ta", "Ta", "Ta", "Ta", "Ba", "Ba", "Ba", "Ba", "Ba", "Ba", "Ba", "Ba", "Ba", "Ba", "Ba", "Ba", "Ba", "Ba", "Ba", "Ba", "Ba", "Ba", "Ba", "Ba", "Ba", "Ba", "Ba", "Ba"], "positions_angstrom": [[-10.859, 5.422, 5.5], [-7.756, 5.422, 5.5], [-4.653, 5.422, 5.5], [-1.55, 5.422, 5.5], [-13.961, 5.422, 5.5], [-12.41, 3.929, 5.597], [-9.307, 3.929, 5.597], [-6.204, 3.929, 5.597], [-3.102, 3.929, 5.597], [-15.513, 3.929, 5.597], [-10.858, 2.494, 6.101], [-7.756, 2.494, 6.101], [-4.653, 2.494, 6.101], [-1.55, 2.494, 6.101], [-13.961, 2.494, 6.101], [-12.411, 0.162, 7.158], [-9.308, 0.162, 7.158], [-6.205, 0.162, 7.158], [-3.102, 0.162, 7.158], [-15.513, 0.162, 7.158], [-10.859, 5.945, 7.527], [-7.756, 5.945, 7.527], [-4.653, 5.945, 7.527], [-1.551, 5.945, 7.527], [-13.962, 5.945, 7.527], [-12.41, 4.449, 7.847], [-9.308, 4.449, 7.847], [-6.205, 4.449, 7.847], [-3.102, 4.449, 7.847], [-15.513, 4.449, 7.847], [-10.86, 2.131, 8.99], [-7.757, 2.131, 8.99], [-4.654, 2.131, 8.99], [-1.551, 2.131, 8.99], [-13.963, 2.131, 8.99], [-12.411, 0.624, 9.308], [-9.308, 0.624, 9.308], [-6.206, 0.624, 9.308], [-3.103, 0.624, 9.308], [0.0, 0.624, 9.308], [-10.86, 6.418, 9.625], [-7.756, 6.417, 9.625], [-4.654, 6.42, 9.622], [-1.551, 6.417, 9.622], [-13.962, 6.419, 9.625], [-12.41, 4.106, 10.773], [-9.307, 4.103, 10.743], [-6.21, 4.103, 10.768], [-3.098, 4.1, 10.759], [-15.519, 4.102, 10.75], [-10.859, 2.612, 11.085], [-7.758, 2.609, 11.076], [-4.655, 2.612, 11.101], [-1.551, 2.606, 11.068], [-13.964, 2.612, 11.093], [-12.413, 1.105, 11.463], [-9.31, 1.101, 11.456], [-6.202, 1.102, 11.462], [-3.108, 1.101, 11.459], [-15.51, 1.101, 11.456], [-10.857, 6.079, 12.514], [-7.759, 6.09, 12.521], [-4.651, 6.059, 12.493], [-1.549, 6.094, 12.506], [-13.97, 6.069, 12.511], [-12.41, 4.645, 13.005], [-9.3, 4.644, 13.0], [-6.213, 4.643, 12.997], [-3.083, 4.642, 12.992], [-15.536, 4.641, 12.995], [-10.846, 3.157, 13.128], [-7.763, 3.126, 13.114], [-4.645, 3.205, 13.156], [-1.551, 3.099, 13.105], [-13.98, 3.19, 13.141], [-6.965, 4.734, 15.826], [-9.503, 8.041, 15.239], [-12.147, 4.751, 15.872], [-14.688, 8.095, 15.276], [-17.271, 4.784, 15.741], [-4.431, 8.083, 15.252], [-4.342, 4.95, 19.347], [-6.936, 8.547, 19.206], [-9.517, 4.951, 19.457], [-12.123, 8.558, 19.22], [-14.752, 4.953, 19.402], [-17.3, 8.553, 19.15], [-6.95, 5.034, 22.843], [-9.536, 8.681, 22.843], [-12.122, 5.034, 22.843], [-14.707, 8.681, 22.843], [-17.293, 5.034, 22.843], [-4.365, 8.681, 22.843], [-4.365, 5.034, 26.385], [-6.95, 8.681, 26.385], [-9.536, 5.034, 26.385], [-12.122, 8.681, 26.385], [-14.707, 5.034, 26.385], [-17.293, 8.681, 26.385]]}, "work_of_adhesion_is_capped": "The calculated work to part is larger than the metal's own work of cohesion, so the work of adhesion is the latter. The work to part is the interface's, and a margin of under about 0.1 J/m² doesn't settle which would break first.", "run_times": ["search of a film's placings with PET-MAD (99 atoms): 82 s on 16 vCPUs (AMD EPYC).", "r²SCAN+rVV10 relaxation of a slab, 5 runs (24 to 99 atoms): 21 to 591 s each on 16 vCPUs (AMD EPYC, Intel Xeon)."]}